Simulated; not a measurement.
{"step": "CCHO* → CCO* + H*", "face": "Ir(211)", "about": "Part of a network of reactions for the thermal atomic layer deposition of Ir on itself. The slab was cut from the crystal at rev-vdW-DF2's lattice (a = 3.859 Å), and is 8.5 Å thick, with its lowest 50% of atoms held. It has (111) terraces three atoms wide, between (100) steps. In rev-vdW-DF2's tests of this slab with Cl, CO and an adatom, a finer k-mesh than the energies' moved an energy of adsorption by up to 0.008 eV (0.4%), a wider cell (where the site was the same) by 0.009 eV (0.5%), and more held layers by 0.02 eV (1.2%), where the percentages are of those energies' mean size.", "method": "Plane-wave PAW DFT in our DFT code. rev-vdW-DF2 made the structures and vibrations, from starts that learned potentials proposed, and r²SCAN+rVV10, optB88-vdW and RPBE are single points on those structures. optB88-vdW is close kin to rev-vdW-DF2, so their agreement shows little, and RPBE has no dispersion, so it binds large fragments too weakly. A star marks what is adsorbed. Each fragment is alone in its cell on a clean face, where a film that grows is crowded and rough. Energies are electronic, with no zero-point energy unless they say so. The slab is Ir72, with its lowest 36 atoms held, in a cell of 1.09 nm² by 25 Å, with a dipole correction. Its k-mesh is 2×2 shifted for structures and 3×3 shifted for energies, which are extrapolated from a Gaussian smearing of 0.2 eV. Each energy had a search for lower electronic states. rev-vdW-DF2's also tested for a magnet, and the other methods have spin only where it found one. Wavenumbers are with the slab held still, so by the reduced mass the stretch of a bond to one of its atoms is too low, by up to about half where that atom is much the lighter. Reactants and products are each at their lowest found, and apart, from runs that aren't among those timed here. Atoms count as bonded within 1.22 times the sum of their covalent radii plus 0.1 Å, and hollows of different stacking aren't told apart.", "search": "The learned potential PET-MAD began 18 scans and 40 guesses with the bonds half made, and refined the lowest, which it also tried at 24 other places. Another learned potential climbed from 32 copies of the lowest tops. DFT tried 4 of the lowest paths, and a lower one may exist. Moves between sites and conformers are taken to be faster than the step. One calculator jumped between all these structures, which is the likely cause of any warning on its trajectory's energy.", "known_errors": ["Against 15 barriers of small molecules on Ru, Rh, Ir and NiAl, derived from measurements (three are those of functionals that match molecular beams, one of them RPBE), the mean absolute error was 0.41 eV (46% of the mean size) in rev-vdW-DF2, 0.50 (55%) in r²SCAN+rVV10, 0.35 (39%) in optB88-vdW and 0.16 (18%) in RPBE. On average rev-vdW-DF2 put the 7 from the gas 0.56 eV (77%) too low, the 5 splittings on the surface 0.29 eV (31%) too low and the 3 recombinations 0.28 eV (22%) too high. In rev-vdW-DF2, 29 differences between them of over 0.2 eV (0.87 on average) were 58% off, and 86% had the right sign. So rev-vdW-DF2 missed our pass mark (0.2 eV and 25%, with differences under 50% off and 85% right in sign). RPBE met it. Trends between faces are barely tested. No measured case had a halogen, a precursor or a large ligand, or was on Mo or a silicide.", "A random 162 steps were searched again on PET-MAD alone, about three times as hard and from another seed. In rev-vdW-DF2 its top was over 0.1 eV lower (about 14% of a typical barrier) in 24, and that much higher in 11. Only 10 of the lower ones were converged saddles that lead to the products, and those were at most 0.5 eV lower.", "As a test of the program alone, VASP made r²SCAN+rVV10 single points on the same structures for 1099 steps of smaller fragments without spin. Its barriers differed from our DFT code's by a mean 0.004 eV (0.6% of their mean size), and by at most 0.03."], "outcome": "The top is a saddle that was converged on DFT's forces, with a negative curvature along its mode. DFT relaxations from its two sides gave the structures before and after it. Those could stop at 0.05 eV/Å, so either may be a shelf and no true minimum.", "top_above_the_reactants_eV": {"rev-vdW-DF2": 0.73, "r²SCAN+rVV10": 0.78, "optB88-vdW": 0.76, "RPBE": 0.59, "range": "0.19 eV, 27% of their mean size (0.05 eV without RPBE)"}, "reaction_energy_eV": {"rev-vdW-DF2": -0.2, "r²SCAN+rVV10": -0.25, "optB88-vdW": -0.16, "RPBE": -0.36, "range": "0.20 eV, 82% of their mean size (0.09 eV without RPBE)", "signs": "agree"}, "rates": {"about": "By transition-state theory, at kT/h over the highest in free energy of the top and the two sides, with no tunnelling, diffusion or count of equivalent paths. Where two fragments meet, a constant is per site, and is to be multiplied by both coverages. The adsorbate's atoms vibrate harmonically on a rigid slab, with imaginary modes and those under 50 cm⁻¹ raised to that, which understates the entropy of what is loosely bound.", "°C": [200, 300, 400], "forward": {"rev-vdW-DF2_zero_point_change_to_the_top_eV": -0.16, "rev-vdW-DF2_prefactor_over_the_top_at_300_°C_per_s": "4.5e+13", "log10_rate_constant_per_s": {"rev-vdW-DF2": [7.5, 8.7, 9.5], "r²SCAN+rVV10": [7.0, 8.2, 9.1], "optB88-vdW": [7.2, 8.4, 9.3], "RPBE": [9.1, 9.9, 10.6], "range": [2.1, 1.7, 1.5], "range_without_RPBE": [0.5, 0.5, 0.4]}}, "backward": {"rev-vdW-DF2_zero_point_change_to_the_top_eV": -0.02, "rev-vdW-DF2_prefactor_over_the_top_at_300_°C_per_s": "1.8e+13", "log10_rate_constant_per_s": {"rev-vdW-DF2": [3.4, 5.2, 6.4], "r²SCAN+rVV10": [2.4, 4.4, 5.7], "optB88-vdW": [3.6, 5.4, 6.6], "RPBE": [3.3, 5.1, 6.4], "range": [1.2, 1.0, 0.9], "range_without_RPBE": [1.2, 1.0, 0.9]}}}, "in_rev-vdW-DF2": {"apart": {"CCHO*": "C to 4 Ir; O to 1 Ir", "CCO*": "C to 3 Ir; C to 1 Ir", "H*": "H to 2 Ir"}, "along_the_path": {"before": {"eV_against_the_top_on_the_structures_mesh": -0.13, "parting_C2–H3_Å": 1.2, "bonded": "C to 4 Ir"}, "top": {"eV_against_the_top_on_the_structures_mesh": 0.0, "parting_C2–H3_Å": 1.58, "bonded": "C to 4 Ir; H to 1 Ir"}, "after": {"eV_against_the_top_on_the_structures_mesh": -0.29, "parting_C2–H3_Å": 2.5, "bonded": "C to 4 Ir; H to 1 Ir"}}, "at_the_top": {"bonds_to_the_slab_Å": {"C1–Ir(s)": [2.15, 2.15, 2.18, 2.18], "H3–Ir(s)": [1.68]}, "own_bonds_Å": {"C1–C2": 1.42, "C2–O4": 1.17}, "bader_charge_e": -0.42, "bader_charges_e": {"C1": -0.35, "C2": 1.02, "H3": -0.07, "O4": -1.02}, "work_function_eV": {"clean": 5.53, "with_it": 5.58}, "d_band_centre_of_the_bonded_atoms_when_clean_eV": -2.1, "largest_move_of_a_slab_atom_Å": 0.11, "wavenumbers_cm-1": "602i 49 157 271 310 390 407 610 658 997 1692 1912", "structure_Å": "C1 0.00 0.00 0.25; C2 0.50 0.63 1.42; H3 1.46 1.78 0.89; O4 0.54 0.69 2.59; Ir(s) -0.62 1.39 -1.32; Ir(s) 1.49 -0.32 -1.31; Ir(s) -2.10 -0.42 0.01; Ir(s) 0.01 -2.14 0.01; Ir(s) 1.87 2.30 -0.65"}}, "run_times": ["a search for a fragment's poses with the learned potential PET-MAD (76 atoms): 423 s on 16 vCPUs (AMD EPYC).", "a search for a step's saddles with the learned potential PET-MAD (76 atoms): 1,014 s on 16 vCPUs (AMD EPYC).", "rev-vdW-DF2 search for a saddle and its ends in our DFT code, with the learned potential PET-MAD choosing the steps, 2 runs (76 atoms): 521 to 2,156 s each on 16 vCPUs (Intel Xeon).", "rev-vdW-DF2 relaxation of a slab in our DFT code (72 atoms): 37 s on 16 vCPUs (AMD EPYC).", "rev-vdW-DF2 single point on a slab in our DFT code, with a search for lower electronic states, 3 runs (72 to 76 atoms): 23 to 324 s each on 16 vCPUs (AMD EPYC).", "r²SCAN+rVV10 single point on a slab in our DFT code, with a search for lower electronic states, 2 runs (72 to 76 atoms): 120 to 236 s each on 16 vCPUs (AMD EPYC).", "optB88-vdW single point on a slab in our DFT code, with a search for lower electronic states, 2 runs (72 to 76 atoms): 48 to 74 s each on 16 vCPUs (AMD EPYC).", "RPBE single point on a slab in our DFT code, with a search for lower electronic states, 2 runs (72 to 76 atoms): 37 to 43 s each on 16 vCPUs (AMD EPYC).", "searches for saddles and their ends with a learned potential, and not DFT (76 atoms): 23 s on one shared H100.", "rev-vdW-DF2 force constants of an adsorbate by finite differences in our DFT code (76 atoms): 1,016 s on 16 vCPUs (Intel Xeon)."]}